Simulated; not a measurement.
{"formula": "Ba2Pt4SnGe3", "space_group": "P-4m2", "property": "relaxed structure and formation energy", "method": {"name": "r²SCAN", "program": "our DFT code", "known_error": "On alloys and other crystals with few anions or none in our tests, it missed measured formation enthalpies by 0.05 eV per atom and volumes by 1.5% on average. Its competing phases and elements may have used any of our builds. Put on one zero, their energies agreed within 0.13 meV per atom in nine of ten, but about one magnetic run in fifty ended in another state."}, "notes": ["A learned potential took the relaxation's first steps, and DFT finished it. No distortion of lower symmetry was looked for, except any that an order of spins or orbitals brings, so the crystal may be unstable against one.", "The values with spin–orbit coupling rest on a further run, with no atom moved. All the others leave it out. In our tests on six compounds, our DFT code and VASP differed by 0.01 eV per atom on average in the coupling's effect on the formation energy.", "The hull is built from a list of measured and predicted phases of these elements, in the same method. Most of those were relaxed by a learned potential and then loosely by DFT, which in a few left the potential's cell as it was.", "In our tests the cohesive energies of 22 transition metals missed by 0.4 eV per atom on average, and a compound carries its elements' errors in proportion.", "The states at the Fermi level are averaged over about 0.1 eV.", "A label such as Pt1 counts that element's sites, in the structure's order.", "The formation energy is relative to bcc Ba, fcc Pt, grey Sn and diamond Ge.", "Our list of phases has no other structure of this formula, so none was compared.", "r²SCAN puts grey tin, the reference for Sn, about 0.1 eV per atom too far below white tin, the metal (against the real difference in Mehl et al., arXiv:2010.07168). So a metal's formation energy can be about 0.1 eV too high for each Sn atom, as our fit to measured intermetallics also finds, with a wide scatter. That changes its energy above the hull only where elemental Sn is a competing phase."], "values": {"formation_energy_eV_per_atom": -0.8, "energy_above_hull_meV_per_atom": 56, "cohesive_energy_eV_per_atom": 4.97, "band_gap_eV": 0.0, "states_at_fermi_level_per_eV_per_atom": 0.47, "unenhanced_sommerfeld_coefficient_mJ_per_K2_per_mol_of_atoms": 1.11, "density_g_per_cm3": 10.66, "volume_Å3_per_atom": 21.67, "magnetic_order": "none", "formation_energy_with_spin_orbit_eV_per_atom": -0.774, "band_gap_with_spin_orbit_eV": 0.0, "states_at_fermi_level_with_spin_orbit_per_eV_per_atom": 0.47, "dimensions_of_bonding": 3, "is_polar": false, "nearest_neighbours_Å": {"Pt–Ge": 2.58, "Pt–Sn": 2.67, "Ba–Pt": 3.42}, "neighbours": {"Ba": "8 Pt (4 at 3.42 and 4 at 3.47 Å), 2 Sn at 3.48 Å and 7 Ge (2 at 3.48, 4 at 3.51 and 1 at 3.72 Å)", "Pt1 and Pt2": "4 Ge at 2.58 Å, 4 Pt at 3.24 Å and 4 Ba at 3.42 Å", "Pt3": "3 Ge (1 at 2.59 and 2 at 2.67 Å), 2 Sn at 2.67 Å and 4 Ba at 3.47 Å", "Sn": "4 Pt at 2.67 Å, 4 Ge at 3.24 Å and 4 Ba at 3.48 Å", "Ge1": "4 Pt at 2.67 Å, 4 Sn at 3.24 Å and 4 Ba at 3.48 Å [distorted cuboctahedron]", "Ge2": "5 Pt (4 at 2.58 and 1 at 2.59 Å) and 5 Ba (4 at 3.51 and 1 at 3.72 Å)"}, "lowest_mixture_of_other_formulas": [{"formula": "BaPt2Ge2", "space_group": "C2/c", "share_of_atoms": 0.75, "formation_energy_eV_per_atom": -0.85, "structure_is_from": "OQMD"}, {"formula": "BaPt2Sn2", "space_group": "P2_1/m", "share_of_atoms": 0.25, "formation_energy_eV_per_atom": -0.869, "structure_is_from": "OQMD"}], "energy_above_that_mixture_meV_per_atom": 56}, "structure": {"cell": {"a": 4.586, "c": 10.308}, "sites": [["Ba", "2g", 0, 0.5, 0.2461], ["Pt", "1a", 0, 0, 0], ["Pt", "1b", 0.5, 0.5, 0], ["Pt", "2g", 0, 0.5, 0.6335], ["Sn", "1c", 0.5, 0.5, 0.5], ["Ge", "1d", 0, 0, 0.5], ["Ge", "2g", 0, 0.5, 0.8852]], "relaxed_in": "r²SCAN", "before_relaxation": {"source": "a calculated one from the Alexandria database", "space_group": "P-4m2", "cell": {"a": 4.616, "c": 10.435}, "sites": [["Ba", "2g", 0, 0.5, 0.2457], ["Pt", "1a", 0, 0, 0], ["Pt", "1b", 0.5, 0.5, 0], ["Pt", "2g", 0, 0.5, 0.6343], ["Sn", "1c", 0.5, 0.5, 0.5], ["Ge", "1d", 0, 0, 0.5], ["Ge", "2g", 0, 0.5, 0.8848]]}}, "notes_on_the_results": {"notes": ["No lower state came from starting with parallel or opposed spins."]}, "run_times": {"relaxation_and_ground_state": ["The learned potential PET-MAD, first guess at the structure, which DFT may not use (10 atoms): 15 s on 4 vCPUs (AMD EPYC).", "Our DFT code, r²SCAN single point, 8 runs: from 14 s (10 atoms, 144 k-points, light settings) to 62 s (20 atoms, 72 k-points, spin-polarised, light settings) on 4 vCPUs (AMD EPYC), summing to 3.8 min.", "Our DFT code, r²SCAN single point, 2 runs (20 atoms, 72 k-points, spin-polarised, light settings): 19 to 26 s each on 16 vCPUs (AMD EPYC).", "Our DFT code, r²SCAN relaxation, 2 runs (10 atoms): 12 s (192 k-points, 4 steps) and 19 s (384 k-points, 5 steps) on 16 vCPUs (AMD EPYC).", "Our DFT code, r²SCAN single point with band energies (10 atoms, 196 k-points, bands at 121 k-points): 17 s on 16 vCPUs (AMD EPYC).", "Our DFT code, r²SCAN single point with density of states (10 atoms, 147 k-points, 1,176-point k-mesh for the density of states): 18 s on 16 vCPUs (AMD EPYC).", "Our DFT code, r²SCAN+SOC single point with density of states (10 atoms, 147 k-points, 1,176-point k-mesh for the density of states): 47 s on 16 vCPUs (AMD EPYC).", "Together these used 58 vCPU-minutes."]}}